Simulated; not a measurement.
{"formula": "Mg3Ni4Ga", "space_group": "I4/mmm", "property": "Bader charges", "method": {"name": "r²SCAN, with Bader's analysis of the density", "program": "our DFT code", "known_error": "In our tests on over 100 crystals, our DFT code's and VASP's mean charges of an element differed by 0.01 e in the median, and by about 0.3 e at most, in perchlorates, where our DFT code's match a calculation with all the electrons."}, "notes": ["A Bader charge is not an oxidation state: in a salt it's usually smaller, and in an alloy it also counts how the atoms share the space.", "Our own script averages the atoms' charges, and gives any maximum of the density on a bond between two like atoms of a non-metal or metalloid to those atoms.", "Electrons between the atoms, as in an electride, count as an atom's unless the density has a maximum there."], "caution": "The crystal's structure or ground state is in some doubt; see the notes after the results.", "values": {"mean_charges_e": {"Mg": 1.57, "Ni": -1.17, "Ga": -0.03}, "mean_basin_volumes_Å3": {"Mg": 5.2, "Ni": 18.8, "Ga": 14.3}}, "structure": {"cell": {"a": 4.186, "c": 12.007}, "sites": [["Mg", "2a", 0, 0, 0], ["Mg", "4e", 0, 0, 0.2515], ["Ni", "8g", 0, 0.5, 0.1174], ["Ga", "2b", 0, 0, 0.5]], "relaxed_in": "r²SCAN", "starting_structure": "a calculated one from the Alexandria database"}, "ground_state": {"method": "r²SCAN", "program": "our DFT code", "energy_above_hull_meV_per_atom": 80, "magnetic_order": "ferromagnetic", "kind_of_order_is_decided_in_this_method": false}, "notes_on_the_results": {"notes": ["The remaining notes are on the crystal's structure and ground state.", "The magnetic order is undecided, since the lowest states are too close to rank with confidence. DFT often gives a metal weak moments that the real one lacks, so this one's may not be real."]}, "run_times": {"this_property": ["Our DFT code, r²SCAN single point with Bader charges (8 atoms, 800 k-points, spin-polarised): 80 s on 4 vCPUs (Intel Xeon)."]}}